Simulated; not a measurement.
{"series": "The ions of Rh(iPr-amd)(CO)ₙ, in the gas", "what_changes": "the number of CO ligands, n", "about": "These values are gathered from the members' own records, and the series may have further members that aren't given here. A pair of members is compared in the methods that have both. The methods disagree on it if two put it in opposite orders, each by more than any stated margin, and it's otherwise too close to tell if one is within that margin. Signs are counted likewise. A percentage is null where the mean size is within the margin. Agreement between methods doesn't show that they're right.", "quantities": [{"quantity": "the vertical ionisation energy, in eV", "methods_and_checks": ["Single points in PySCF, in a triple-zeta basis with diffuse functions (quadruple zeta for CCSD(T)), on ωB97X-D3(BJ) structures, with a shared spin–orbit shift and, unless the value is vertical, zero-point energy. A member may never have been made. The check that follows covers only the members that are marked as within it. On 24 measured vertical ionisation energies of transition metals' compounds (d⁰ and d¹⁰ halides and oxides, metallocenes and two carbonyls), ωB97M-V is off by a mean of 0.22 eV (2.3%), which passes the limit of 5% that was set beforehand, as do its trends."], "members": [{"member": "Rh(iPr-amd)", "note": "In the reference determinant of B2GP-PLYP-D3(BJ), Rh(iPr-amd)⁺ at the neutral's structure is a mixture of spins (⟨S²⟩ is 1.32, against 0.75 for a pure doublet), which makes B2GP-PLYP-D3(BJ) less sure. The triplet of Rh(iPr-amd) lies too close to its singlet to be sure of its spin. Its own record has more doubts.", "ωB97M-V": 6.27, "PBE0-D3(BJ)": 6.15, "r²SCAN-D4": 6.08, "B2GP-PLYP-D3(BJ)": 6.36}, {"member": "Rh(iPr-amd)(CO)", "note": "In the reference determinant of B2GP-PLYP-D3(BJ), Rh(iPr-amd)(CO)⁺ at the neutral's structure is a mixture of spins (⟨S²⟩ is 1.05, against 0.75 for a pure doublet), which makes B2GP-PLYP-D3(BJ) less sure.", "ωB97M-V": 7.01, "PBE0-D3(BJ)": 6.9, "r²SCAN-D4": 6.8, "B2GP-PLYP-D3(BJ)": 7.36}, {"member": "Rh(iPr-amd)(CO)2", "ωB97M-V": 7.38, "PBE0-D3(BJ)": 7.28, "r²SCAN-D4": 7.24, "B2GP-PLYP-D3(BJ)": 7.61}], "agreement": {"margin": 0.05, "all methods": {"on_each_member's_sign": {"agree": 3, "disagree": 0}, "on_each_pair's_order": {"agree": 3, "disagree": 0}}, "PBE0-D3(BJ) against ωB97M-V": {"on_each_member's_sign": {"agree": 3, "disagree": 0}, "on_each_pair's_order": {"agree": 3, "disagree": 0}, "mean_difference": -0.11, "mean_absolute_difference_as_percent_of_the_mean_size": 1.6, "mean_absolute_difference_in_changes_between_members_as_percent_of_their_mean_size": 1.8}, "r²SCAN-D4 against ωB97M-V": {"on_each_member's_sign": {"agree": 3, "disagree": 0}, "on_each_pair's_order": {"agree": 3, "disagree": 0}, "mean_difference": -0.18, "mean_absolute_difference_as_percent_of_the_mean_size": 2.6, "mean_absolute_difference_in_changes_between_members_as_percent_of_their_mean_size": 6.3}, "B2GP-PLYP-D3(BJ) against ωB97M-V": {"on_each_member's_sign": {"agree": 3, "disagree": 0}, "on_each_pair's_order": {"agree": 3, "disagree": 0}, "mean_difference": 0.223, "mean_absolute_difference_as_percent_of_the_mean_size": 3.2, "mean_absolute_difference_in_changes_between_members_as_percent_of_their_mean_size": 23.4}}}, {"quantity": "the adiabatic ionisation energy, in eV", "methods_and_checks": ["Single points in PySCF, in a triple-zeta basis with diffuse functions (quadruple zeta for CCSD(T)), on ωB97X-D3(BJ) structures, with a shared spin–orbit shift and, unless the value is vertical, zero-point energy. A member may never have been made. Each ion has the lowest form that any start reached. Other isomers weren't searched for, and may lie lower. The check that follows covers only the members that are marked as within it. On 23 measured adiabatic ionisation energies of transition metals' compounds (small oxides, carbonyls, Cp compounds and three monofluorides), ωB97M-V is off by a mean of 0.22 eV (2.9%), which passes the limit of 5% that was set beforehand, as do its trends."], "members": [{"member": "Rh(iPr-amd)", "note": "The triplet of Rh(iPr-amd) lies too close to its singlet to be sure of its spin. In ωB97M-V, Rh(iPr-amd) is a mixture of spins (⟨S²⟩ is 0.16, against 0.00 for a pure singlet), and no energy is corrected for that.", "ωB97M-V": 6.13, "PBE0-D3(BJ)": 5.96, "r²SCAN-D4": 5.85, "B2GP-PLYP-D3(BJ)": 6.09}, {"member": "Rh(iPr-amd)(CO)", "ωB97M-V": 6.69, "PBE0-D3(BJ)": 6.61, "r²SCAN-D4": 6.57, "B2GP-PLYP-D3(BJ)": 6.86}, {"member": "Rh(iPr-amd)(CO)2", "ωB97M-V": 7.03, "PBE0-D3(BJ)": 6.95, "r²SCAN-D4": 6.95, "B2GP-PLYP-D3(BJ)": 7.3}], "agreement": {"margin": 0.05, "all methods": {"on_each_member's_sign": {"agree": 3, "disagree": 0}, "on_each_pair's_order": {"agree": 3, "disagree": 0}}, "PBE0-D3(BJ) against ωB97M-V": {"on_each_member's_sign": {"agree": 3, "disagree": 0}, "on_each_pair's_order": {"agree": 3, "disagree": 0}, "mean_difference": -0.11, "mean_absolute_difference_as_percent_of_the_mean_size": 1.7, "mean_absolute_difference_in_changes_between_members_as_percent_of_their_mean_size": 10.0}, "r²SCAN-D4 against ωB97M-V": {"on_each_member's_sign": {"agree": 3, "disagree": 0}, "on_each_pair's_order": {"agree": 3, "disagree": 0}, "mean_difference": -0.16, "mean_absolute_difference_as_percent_of_the_mean_size": 2.4, "mean_absolute_difference_in_changes_between_members_as_percent_of_their_mean_size": 22.2}, "B2GP-PLYP-D3(BJ) against ωB97M-V": {"on_each_member's_sign": {"agree": 3, "disagree": 0}, "on_each_pair's_order": {"agree": 3, "disagree": 0}, "mean_difference": 0.133, "mean_absolute_difference_as_percent_of_the_mean_size": 2.4, "mean_absolute_difference_in_changes_between_members_as_percent_of_their_mean_size": 34.4}}}, {"quantity": "the adiabatic electron affinity, in eV", "methods_and_checks": ["Single points in PySCF, in a triple-zeta basis with diffuse functions (quadruple zeta for CCSD(T)), on ωB97X-D3(BJ) structures, with a shared spin–orbit shift and, unless the value is vertical, zero-point energy. A member may never have been made. Each ion has the lowest form that any start reached. Other isomers weren't searched for, and may lie lower. The check that follows covers only the members that are marked as within it. On 36 measured adiabatic electron affinities of transition metals' compounds (mostly oxides and carbonyls, with only two halides), ωB97M-V is off by a mean of 0.20 eV (9.8%), which passes the limit of 12% that was set beforehand, as do its trends."], "members": [{"member": "Rh(iPr-amd)", "note": "The methods disagree on the spin of Rh(iPr-amd)⁻: the doublet is lower in ωB97M-V, by up to 0.05 eV. The relaxed Rh(iPr-amd)⁻ is taken as the quartet in every method. The triplet of Rh(iPr-amd) lies too close to its singlet to be sure of its spin. Its own record has more doubts.", "ωB97M-V": 0.29, "PBE0-D3(BJ)": 0.45, "r²SCAN-D4": 0.53, "B2GP-PLYP-D3(BJ)": 0.38}, {"member": "Rh(iPr-amd)(CO)", "ωB97M-V": 1.14, "PBE0-D3(BJ)": 1.2, "r²SCAN-D4": 1.33, "B2GP-PLYP-D3(BJ)": 1.38}, {"member": "Rh(iPr-amd)(CO)2", "ωB97M-V": 0.31, "PBE0-D3(BJ)": 0.42, "r²SCAN-D4": 0.58, "B2GP-PLYP-D3(BJ)": 0.48}], "agreement": {"margin": 0.05, "all methods": {"on_each_member's_sign": {"agree": 3, "disagree": 0}, "on_each_pair's_order": {"agree": 2, "disagree": 0, "too_close_to_tell": 1}}, "PBE0-D3(BJ) against ωB97M-V": {"on_each_member's_sign": {"agree": 3, "disagree": 0}, "on_each_pair's_order": {"agree": 2, "disagree": 0, "too_close_to_tell": 1}, "mean_difference": 0.11, "mean_absolute_difference_as_percent_of_the_mean_size": 19.0, "mean_absolute_difference_in_changes_between_members_as_percent_of_their_mean_size": 11.8}, "r²SCAN-D4 against ωB97M-V": {"on_each_member's_sign": {"agree": 3, "disagree": 0}, "on_each_pair's_order": {"agree": 2, "disagree": 0, "too_close_to_tell": 1}, "mean_difference": 0.233, "mean_absolute_difference_as_percent_of_the_mean_size": 40.2, "mean_absolute_difference_in_changes_between_members_as_percent_of_their_mean_size": 9.4}, "B2GP-PLYP-D3(BJ) against ωB97M-V": {"on_each_member's_sign": {"agree": 3, "disagree": 0}, "on_each_pair's_order": {"agree": 2, "disagree": 0, "too_close_to_tell": 1}, "mean_difference": 0.167, "mean_absolute_difference_as_percent_of_the_mean_size": 28.7, "mean_absolute_difference_in_changes_between_members_as_percent_of_their_mean_size": 17.6}}}, {"quantity": "the peak of the total cross section for ionisation by electrons, in Å²", "methods_and_checks": ["The binary-encounter-Bethe (BEB) model, on PySCF's Hartree–Fock orbitals with its threshold moved to DFT's ionisation energy, or on G₀W₀'s levels from ωB97X-D3(BJ). Both have core potentials beyond Ne. On 1 measured peak cross section of a transition metal's compound, BEB on Hartree–Fock's levels is off by 0.30 Å² (2.0%), but that is too few to judge."], "members": [{"member": "Rh(iPr-amd)", "note": "The triplet of Rh(iPr-amd) lies too close to its singlet to be sure of its spin. In ωB97M-V, Rh(iPr-amd) is a mixture of spins (⟨S²⟩ is 0.16, against 0.00 for a pure singlet), and no energy is corrected for that.", "BEB on Hartree–Fock's levels": 31.8, "BEB on G₀W₀'s levels": 37.8}, {"member": "Rh(iPr-amd)(CO)", "BEB on Hartree–Fock's levels": 32.5, "BEB on G₀W₀'s levels": 38.4}, {"member": "Rh(iPr-amd)(CO)2", "BEB on Hartree–Fock's levels": 33.9, "BEB on G₀W₀'s levels": 40.0}], "agreement": {"BEB on G₀W₀'s levels against BEB on Hartree–Fock's levels": {"on_each_member's_sign": {"agree": 3, "disagree": 0}, "on_each_pair's_order": {"agree": 3, "disagree": 0}, "mean_difference": 6.0, "mean_absolute_difference_as_percent_of_the_mean_size": 18.3, "mean_absolute_difference_in_changes_between_members_as_percent_of_their_mean_size": 9.5}}}, {"quantity": "the mean static electronic polarisability, in Å³", "methods_and_checks": ["ωB97M-V without its VV10 term, in PySCF, with all electrons in x2c-TZVPPall and diffuse functions. The polarisability is the electronic part alone, from the dipole in small static fields. The check that follows covers only the members that are marked as within it. On 16 measured polarisabilities (of hydrides, halides, three metallocenes and OsO4), ωB97M-V is off by a mean of 0.31 Å³ (3.6%), which passes the limit of 6% that was set beforehand, as do its trends."], "members": [{"member": "Rh(iPr-amd)", "note": "The triplet of Rh(iPr-amd) lies too close to its singlet to be sure of its spin. In ωB97M-V, Rh(iPr-amd) is a mixture of spins (⟨S²⟩ is 0.16, against 0.00 for a pure singlet), and no energy is corrected for that.", "ωB97M-V": 22.6}, {"member": "Rh(iPr-amd)(CO)", "ωB97M-V": 24.5}, {"member": "Rh(iPr-amd)(CO)2", "ωB97M-V": 26.4}]}]}